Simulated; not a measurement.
{"formula": "Pb4V2O4(Se2O5)(SeO3)4", "space_group": "Fdd2", "property": "the gap in a hybrid whose share of exact exchange follows the crystal's screening", "method": {"name": "a dielectric-dependent hybrid, starting from the crystal as relaxed in HSE06", "program": "dft", "run_in": "DD-r²SCANH with r²SCAN's spin–orbit coupling", "in_general": "DD-r²SCANH is r²SCAN with a share 1/ε∞ of exact exchange at every range. Elements beyond Ni bring spin–orbit coupling, except beside some lanthanides. Zero-point motion, narrowing wide gaps by up to 1 eV, is omitted. Allowing for both, over 39 solids (Riemelmoser et al., 2026, Nat. Commun. 17, 8323) its mean error was 0.1 eV for gaps under 4.5 eV and 0.4 above. HSE06 rivals it only below 2 eV. The DFT code gives the permittivity and the levels, and our own scripts find the band edges among them.", "caveats": ["This hybrid has no fitted number, but its authors chose r²SCAN as its base by agreement with measured band gaps, and this crystal may have been among those compared."]}, "caution": "Some of these results are doubtful; see the notes after them.", "values": {"band_gap_by_DD-r²SCANH_in_eV": 4.73, "excess_of_the_least_direct_gap_over_the_band_gap_by_DD-r²SCANH_in_eV": null, "electronic_permittivity_by_r²SCAN": 3.91}, "structure": {"cell": {"a": 12.468, "b": 25.67, "c": 13.298}, "sites": [["Pb", "16b", 0.1061, 0.2058, 0], ["Pb", "16b", 0.1151, 0.1299, 0.7078], ["V", "16b", 0.1141, 0.1333, 0.2572], ["Se", "16b", 0.097, 0.0623, 0.9529], ["Se", "16b", 0.1026, 0.4451, 0.7273], ["Se", "16b", 0.1199, 0.0247, 0.5111], ["O", "8a", 0, 0, 0.4507], ["O", "16b", 0.0102, 0.4259, 0.5297], ["O", "16b", 0.0238, 0.4009, 0.7895], ["O", "16b", 0.0527, 0.2009, 0.5639], ["O", "16b", 0.0448, 0.061, 0.8367], ["O", "16b", 0.0676, 0.0534, 0.6125], ["O", "16b", 0.0691, 0.1659, 0.1622], ["O", "16b", 0.0759, 0.2206, 0.8064], ["O", "16b", 0.0808, 0.1553, 0.3941], ["O", "16b", 0.0722, 0.3315, 0.4694], ["O", "16b", 0.087, 0.3707, 0.2012]], "relaxed_in": "HSE06", "starting_structure": "a measured one from the Crystallography Open Database"}, "notes_on_the_results": {"notes": ["The DFT code calculated the crystal as relaxed in HSE06, with no atom moved, in the dielectric-dependent hybrid DD-r²SCANH, which here is r²SCAN with 25.6% exact exchange at every range.", "That share is the inverse of the electronic permittivity, which by perturbation theory in r²SCAN is 3.91, the mean of the principal values 3.73, 3.96 and 4.04.", "Band gap in DD-r²SCANH, with r²SCAN's change from spin–orbit coupling: 4.73 eV. Without the coupling the band gap is 4.76 eV, direct, at Γ.", "With no exact exchange and no spin–orbit coupling, r²SCAN gives this structure a gap of 2.71 eV.", "The hybrid's own run with the coupling didn't finish, so the change that the coupling makes is r²SCAN's. Where that change is large, the gap may be up to 0.2 eV too wide. Whether it is direct with the coupling isn't known."], "on_the_method": {"caveats": ["The hybrid's own run with the coupling didn't finish, so the change that the coupling makes is r²SCAN's. Where that change is large, the gap may be up to 0.2 eV too wide."]}}, "run_times": {"this_calculation": ["r²SCAN DFPT permittivity and Born charges with their ground state (66 atoms, 16 k-points, further k-points of its own for the field's response): 85 s on 16 vCPUs (AMD EPYC).", "r²SCAN-based global hybrid single point (66 atoms, 9 k-points): 6.5 min on 32 vCPUs (Intel Xeon).", "r²SCAN+SOC single point with band energies (66 atoms, 9 k-points, with a search for the band edges over many further k-points): 89 s on 16 vCPUs (AMD EPYC).", "The DFT code, check of an input that wasn't run, unfinished: 20 s on 32 vCPUs (AMD EPYC).", "Together these used 4.4 vCPU-hours."]}}